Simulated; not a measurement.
{"material": "amorphous Mg₀.₇Ga₀.₃O₁.₁₅ on 4H-SiC", "family": "amorphous insulators on GaN and silicon carbide", "design": {"channel": "4H-SiC", "host": "Mg", "guest": "Ga", "share": 0.3, "nitrogen": 0}, "what": "one cell of amorphous Mg₀.₇Ga₀.₃O₁.₁₅", "formula": "Ga18Mg42O69", "method": "Quenched from the melt with the learned potential PET-MAD, which also gave the vibrations, and relaxed with its cell in r²SCAN (our DFT code). The gap with vibrations is from one snapshot, so its difference from the gap at rest is noisy. A gap is at Γ. It passes over one filled level for every 20 anions, and up to as many empty ones that are spread over fewer than ten atoms. The optical permittivity is from r²SCAN in VASP.", "check_against_measurements": {"summary": "Barriers for holes were compared with 18 photoemission values from three groups, mostly of simple oxides on GaN. A change of insulator within one group's values was 0.63 eV off, against 1.03 eV for predicting no change, but among the metal oxides alone it was hardly better than predicting no change. Barriers for electrons failed the same check (1.6 eV off, no better than no change), and oxynitrides, the interface's own dipole and the other properties are unchecked.", "properties": {"barrier for holes": {"bar": "missed, with an error in a change of 0.63 eV, where 0.5 was allowed and predicting no change gives 1.03", "least_change_taken_as_resolved": "0.65 eV"}}, "failed": {"barrier for electrons": "an error in a change of 1.63 eV, against a bar of 0.50 and 1.60 for predicting no change"}}, "known_limit": "Against 12 measured cases on GaN and SiC, ten of this method's conduction edges were within about 0.8 eV, as often high as low. MgO's was about 3 eV too low, and that of an oxide of Al and Ti 1.5 eV too high. So a change in the barrier for electrons between insulators was no better than predicting none.", "caveats": ["By our own rule, a cell is partly crystallised if its cations' strongest Bragg peak is over half a perfect crystal's. Glassy ones have 0.15 to 0.4 of it, and some lie between.", "The hybrid's gaps of these glasses can miss those of real films by about 2 eV either way. Silica's is 9.9 eV against a measured 8.9 (Afanas'ev and Stesmans, 2000), and MgO's barriers on GaN are 2.3 eV for holes and 0.1 for electrons, against a measured 1.2 and 2.8 (Supardan and colleagues, 2019)."], "quench_ps": 14.7, "partly_crystallised": false, "density_g_cm3": 3.736, "optical_permittivity_zz": 3.08, "gap_ev": {"r2scan": 3.158, "hse06": 4.194, "dielectric_dependent_pbe0": 5.644, "dielectric_dependent_pbe0_with_vibrations": 5.379}, "cations": {"Ga": {"anions_around": 4.333, "median_bond_angstrom": 1.879}, "Mg": {"anions_around": 4.595, "median_bond_angstrom": 2.014}}, "largest_force_left_ev_angstrom": 0.019, "structure_from_learned_potential": {"lattice_angstrom": [[11.453, 0.0, 0.0], [0.0, 11.453, 0.0], [0.0, 0.0, 11.453]], "sites_fractional": [["O", 0.5322, 0.7836, 0.7533], ["Mg", 0.6241, 0.3601, 0.5789], ["Mg", 0.2989, 0.766, 0.5393], ["O", 0.9556, 0.7507, 0.5357], ["O", 0.2549, 0.5141, 0.3446], ["Ga", 0.7647, 0.1636, 0.4728], ["Mg", 0.8244, 0.5633, 0.019], ["Ga", 0.1831, 0.8447, 0.1281], ["O", 0.11, 0.83, 0.9876], ["O", 0.0208, 0.7528, 0.78], ["Mg", 0.2149, 0.3701, 0.2363], ["Ga", 0.0873, 0.8969, 0.7598], ["Mg", 0.3849, 0.215, 0.7721], ["O", 0.8464, 0.9072, 0.8891], ["O", 0.589, 0.8618, 0.2753], ["O", 0.5157, 0.2635, 0.1896], ["O", 0.341, 0.383, 0.8303], ["Mg", 0.3064, 0.0112, 0.6292], ["Mg", 0.5163, 0.6109, 0.652], ["O", 0.5084, 0.4804, 0.5308], ["Ga", 0.437, 0.8683, 0.0554], ["O", 0.5895, 0.7951, 0.016], ["O", 0.8542, 0.0328, 0.4436], ["O", 0.4048, 0.7344, 0.1426], ["O", 0.8365, 0.4227, 0.9104], ["Mg", 0.5651, 0.1163, 0.6002], ["Mg", 0.9689, 0.91, 0.0056], ["O", 0.0382, 0.538, 0.5038], ["Mg", 0.1076, 0.6755, 0.9079], ["Mg", 0.5285, 0.6084, 0.4193], ["O", 0.2973, 0.9556, 0.0939], ["O", 0.5681, 0.5386, 0.2683], ["O", 0.3569, 0.2785, 0.427], ["Mg", 0.2176, 0.2095, 0.4892], ["Mg", 0.3747, 0.1192, 0.1345], ["O", 0.8386, 0.6179, 0.6706], ["Mg", 0.8571, 0.2457, 0.691], ["O", 0.8703, 0.2788, 0.4328], ["O", 0.9698, 0.1641, 0.2491], ["Ga", 0.0984, 0.1021, 0.1737], ["Mg", 0.3372, 0.5979, 0.0443], ["O", 0.8361, 0.8733, 0.123], ["Mg", 0.0134, 0.6209, 0.6649], ["Mg", 0.8967, 0.9118, 0.5551], ["O", 0.591, 0.5356, 0.7811], ["O", 0.2476, 0.4176, 0.6004], ["O", 0.6095, 0.2931, 0.8967], ["Mg", 0.1509, 0.3349, 0.7311], ["Mg", 0.8463, 0.7619, 0.7752], ["Mg", 0.6178, 0.8371, 0.61], ["O", 0.9969, 0.5851, 0.0099], ["Ga", 0.0622, 0.5837, 0.1588], ["Mg", 0.5691, 0.676, 0.1513], ["Ga", 0.396, 0.367, 0.5546], ["O", 0.3705, 0.1627, 0.9465], ["Ga", 0.5798, 0.0091, 0.2122], ["O", 0.7544, 0.6371, 0.1657], ["O", 0.2223, 0.2017, 0.1571], ["Mg", 0.2733, 0.0175, 0.9287], ["O", 0.7879, 0.3852, 0.2092], ["O", 0.2489, 0.1749, 0.6614], ["O", 0.763, 0.6847, 0.9115], ["O", 0.7684, 0.8778, 0.6697], ["Mg", 0.4846, 0.2088, 0.3503], ["O", 0.0166, 0.2651, 0.6483], ["Mg", 0.8514, 0.0792, 0.1503], ["O", 0.3153, 0.4316, 0.1022], ["Ga", 0.7928, 0.6725, 0.5167], ["Ga", 0.8383, 0.7562, 0.2396], ["O", 0.5839, 0.9607, 0.4972], ["Mg", 0.9912, 0.1536, 0.4182], ["Ga", 0.4653, 0.901, 0.3934], ["O", 0.1926, 0.6804, 0.1564], ["O", 0.4454, 0.0496, 0.2963], ["Mg", 0.0223, 0.1521, 0.9049], ["O", 0.5169, 0.5474, 0.0184], ["O", 0.3889, 0.8911, 0.8978], ["O", 0.2769, 0.6455, 0.8927], ["O", 0.998, 0.0677, 0.049], ["O", 0.6309, 0.6855, 0.5388], ["O", 0.1325, 0.0367, 0.8341], ["O", 0.9778, 0.6765, 0.2677], ["O", 0.2307, 0.8654, 0.6874], ["O", 0.1193, 0.0672, 0.4885], ["O", 0.7948, 0.7914, 0.3877], ["Mg", 0.5865, 0.6635, 0.894], ["Mg", 0.8926, 0.424, 0.5221], ["O", 0.6454, 0.0174, 0.8577], ["Mg", 0.0151, 0.4384, 0.9127], ["Mg", 0.5056, 0.4263, 0.8795], ["Mg", 0.7165, 0.9407, 0.3811], ["O", 0.7979, 0.537, 0.4223], ["O", 0.5174, 0.017, 0.0692], ["O", 0.7398, 0.128, 0.6385], ["Mg", 0.2961, 0.6748, 0.2992], ["Mg", 0.7567, 0.5005, 0.7646], ["O", 0.3309, 0.9355, 0.4797], ["O", 0.7118, 0.0824, 0.2637], ["O", 0.3491, 0.6501, 0.6566], ["O", 0.8585, 0.168, 0.8418], ["O", 0.9693, 0.9883, 0.6871], ["Mg", 0.1791, 0.9362, 0.3979], ["O", 0.1159, 0.9481, 0.238], ["Mg", 0.0855, 0.1108, 0.6597], ["Mg", 0.9465, 0.3339, 0.2736], ["Ga", 0.741, 0.8342, 0.9877], ["Ga", 0.7653, 0.2751, 0.9303], ["O", 0.4915, 0.2746, 0.6499], ["O", 0.7763, 0.3839, 0.6435], ["Mg", 0.268, 0.3106, 0.9809], ["O", 0.1782, 0.7594, 0.4118], ["Ga", 0.0395, 0.6831, 0.4182], ["O", 0.4191, 0.7376, 0.4064], ["Ga", 0.7904, 0.0174, 0.768], ["Ga", 0.7297, 0.5136, 0.2786], ["Mg", 0.2724, 0.5305, 0.7582], ["Ga", 0.5174, 0.9371, 0.8104], ["O", 0.1091, 0.2974, 0.9048], ["O", 0.4523, 0.0431, 0.7092], ["O", 0.7424, 0.1777, 0.0558], ["O", 0.0576, 0.4319, 0.1915], ["O", 0.0948, 0.5123, 0.776], ["Ga", 0.1683, 0.4495, 0.46], ["O", 0.1122, 0.3107, 0.3943], ["Mg", 0.5717, 0.1414, 0.9648], ["O", 0.6186, 0.2257, 0.4572], ["Mg", 0.4805, 0.4283, 0.1517], ["Mg", 0.3402, 0.7643, 0.7866], ["Mg", 0.6854, 0.25, 0.198]]}, "structure_after_r2scan": {"lattice_angstrom": [[11.6, -0.057, -0.075], [-0.057, 11.187, 0.019], [-0.075, 0.019, 11.577]], "sites_fractional": [["O", 0.5331, 0.7809, 0.7513], ["Mg", 0.6202, 0.366, 0.5832], ["Mg", 0.2976, 0.7622, 0.5378], ["O", 0.9574, 0.7532, 0.5298], ["O", 0.2555, 0.5083, 0.3476], ["Ga", 0.7666, 0.171, 0.4796], ["Mg", 0.824, 0.5709, 0.0151], ["Ga", 0.1806, 0.8453, 0.1285], ["O", 0.1061, 0.8299, 0.9897], ["O", 0.0214, 0.7515, 0.7787], ["Mg", 0.213, 0.3701, 0.2354], ["Ga", 0.0875, 0.8983, 0.7625], ["Mg", 0.3855, 0.2137, 0.7729], ["O", 0.8564, 0.9076, 0.883], ["O", 0.5889, 0.8531, 0.2765], ["O", 0.5161, 0.2628, 0.191], ["O", 0.3394, 0.3816, 0.8289], ["Mg", 0.3128, 0.0082, 0.6342], ["Mg", 0.5158, 0.615, 0.6524], ["O", 0.5046, 0.4839, 0.5304], ["Ga", 0.4347, 0.8639, 0.0537], ["O", 0.5873, 0.7935, 0.0164], ["O", 0.8503, 0.0375, 0.4471], ["O", 0.4069, 0.7283, 0.143], ["O", 0.8342, 0.4243, 0.9076], ["Mg", 0.5672, 0.1193, 0.6019], ["Mg", 0.9654, 0.9081, 0.0081], ["O", 0.0377, 0.536, 0.5001], ["Mg", 0.1085, 0.6746, 0.906], ["Mg", 0.5311, 0.6111, 0.4188], ["O", 0.2981, 0.9522, 0.0933], ["O", 0.5702, 0.543, 0.2681], ["O", 0.362, 0.2695, 0.4318], ["Mg", 0.2222, 0.1992, 0.4862], ["Mg", 0.374, 0.1192, 0.1359], ["O", 0.8432, 0.6164, 0.6654], ["Mg", 0.8598, 0.2492, 0.6947], ["O", 0.8732, 0.2846, 0.4346], ["O", 0.9666, 0.1635, 0.25], ["Ga", 0.0943, 0.1049, 0.175], ["Mg", 0.3416, 0.5952, 0.0404], ["O", 0.8289, 0.8822, 0.1162], ["Mg", 0.016, 0.6228, 0.6603], ["Mg", 0.9028, 0.916, 0.5533], ["O", 0.5919, 0.5319, 0.7771], ["O", 0.2469, 0.4171, 0.6], ["O", 0.6097, 0.2836, 0.8891], ["Mg", 0.1521, 0.3359, 0.7328], ["Mg", 0.8491, 0.7598, 0.7745], ["Mg", 0.6211, 0.8398, 0.6131], ["O", 0.9961, 0.5853, 0.008], ["Ga", 0.0597, 0.587, 0.1568], ["Mg", 0.575, 0.6951, 0.1651], ["Ga", 0.3933, 0.3674, 0.5551], ["O", 0.37, 0.1626, 0.9479], ["Ga", 0.5785, 0.0032, 0.2136], ["O", 0.7552, 0.6393, 0.163], ["O", 0.2216, 0.2004, 0.1581], ["Mg", 0.2717, 0.0161, 0.9317], ["O", 0.7858, 0.3847, 0.2102], ["O", 0.2514, 0.1705, 0.6601], ["O", 0.7587, 0.6903, 0.9066], ["O", 0.7738, 0.8756, 0.6654], ["Mg", 0.4893, 0.2092, 0.3522], ["O", 0.017, 0.2661, 0.6547], ["Mg", 0.8489, 0.0762, 0.15], ["O", 0.3148, 0.4311, 0.1047], ["Ga", 0.7936, 0.6776, 0.5136], ["Ga", 0.8372, 0.7639, 0.2338], ["O", 0.5823, 0.9615, 0.4982], ["Mg", 0.9912, 0.1569, 0.418], ["Ga", 0.4622, 0.9024, 0.3975], ["O", 0.1923, 0.6803, 0.1584], ["O", 0.4477, 0.0453, 0.2981], ["Mg", 0.0229, 0.152, 0.9053], ["O", 0.514, 0.5374, 0.0103], ["O", 0.3884, 0.8902, 0.8974], ["O", 0.2754, 0.646, 0.893], ["O", 0.9964, 0.0701, 0.0498], ["O", 0.6339, 0.6882, 0.538], ["O", 0.1332, 0.0383, 0.837], ["O", 0.9767, 0.6838, 0.2622], ["O", 0.2281, 0.8653, 0.6896], ["O", 0.112, 0.0613, 0.4897], ["O", 0.7962, 0.7946, 0.3816], ["Mg", 0.5873, 0.6571, 0.8981], ["Mg", 0.887, 0.4316, 0.5237], ["O", 0.6531, 0.9929, 0.8751], ["Mg", 0.0118, 0.4387, 0.9069], ["Mg", 0.5063, 0.42, 0.8741], ["Mg", 0.7143, 0.9429, 0.3842], ["O", 0.797, 0.5404, 0.4196], ["O", 0.5139, 0.016, 0.0734], ["O", 0.7412, 0.1273, 0.6439], ["Mg", 0.2955, 0.6704, 0.2987], ["Mg", 0.7562, 0.5033, 0.7619], ["O", 0.3289, 0.9385, 0.4826], ["O", 0.7091, 0.0808, 0.2628], ["O", 0.3496, 0.6506, 0.658], ["O", 0.8596, 0.1682, 0.8433], ["O", 0.9697, 0.9919, 0.6888], ["Mg", 0.1769, 0.9335, 0.3991], ["O", 0.1177, 0.9487, 0.2387], ["Mg", 0.0884, 0.1115, 0.6574], ["Mg", 0.9413, 0.3366, 0.2744], ["Ga", 0.7289, 0.8552, 0.9702], ["Ga", 0.7636, 0.2729, 0.9277], ["O", 0.4898, 0.2767, 0.6522], ["O", 0.7741, 0.3836, 0.6424], ["Mg", 0.268, 0.3116, 0.9805], ["O", 0.1779, 0.7547, 0.4117], ["Ga", 0.0365, 0.6828, 0.4131], ["O", 0.4164, 0.7372, 0.4076], ["Ga", 0.8054, 0.0155, 0.7626], ["Ga", 0.7296, 0.5167, 0.2766], ["Mg", 0.272, 0.5309, 0.7581], ["Ga", 0.5182, 0.9317, 0.8147], ["O", 0.11, 0.2999, 0.9061], ["O", 0.4604, 0.0426, 0.7139], ["O", 0.7399, 0.1764, 0.0545], ["O", 0.0558, 0.4338, 0.1982], ["O", 0.0959, 0.5141, 0.7743], ["Ga", 0.1662, 0.4452, 0.4603], ["O", 0.1159, 0.3016, 0.3956], ["Mg", 0.5748, 0.1354, 0.9685], ["O", 0.6206, 0.2284, 0.4627], ["Mg", 0.4808, 0.4306, 0.1498], ["Mg", 0.3378, 0.7642, 0.7862], ["Mg", 0.6837, 0.2483, 0.1953]]}, "run_times": ["r²SCAN and HSE06 on the channel's crystal in our DFT code (8 atoms): 8 s on 16 vCPUs (Intel Xeon).", "melt, quench and vibrations of the glass with PET-MAD, 6 runs (129 atoms): 2,548 to 2,621 s each on 4 vCPUs (AMD EPYC).", "r²SCAN relaxation of the glass in our DFT code, 6 runs (129 atoms): 105 to 604 s each on 16 vCPUs (AMD EPYC, Intel Xeon).", "levels of the glass in our DFT code, once with HSE06 and twice with dielectric-dependent PBE0, 6 runs (129 atoms): 422 to 652 s each on 16 vCPUs (AMD EPYC, Intel Xeon).", "melt and quench of the insulator on the channel with PET-MAD, 10 runs (296 atoms): 717 to 1,829 s each on 16 vCPUs (AMD EPYC, Intel Xeon).", "r²SCAN relaxation of the stack in our DFT code, 10 runs (392 atoms): 212 to 439 s each on 16 vCPUs (AMD EPYC, Intel Xeon)."]}